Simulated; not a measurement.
{"formula": "La6SbP2Se3", "space_group": "C2/m", "property": "plasma frequency and Fermi velocity", "method": {"name": "r²SCAN+rVV10", "program": "The DFT code and BoltzTraP2 26.3.1", "known_error": "In our tests on 28 metals, its plasma frequencies missed the measured ones by 13% in the median and were mostly too high, most of all in the magnets Fe and FeSn, at 1.7 and 2.6 times the measured."}, "notes": ["BoltzTraP2 interpolated the bands from 10550 irreducible k-points. The sums over the Fermi surface are at 300 K, without spin–orbit coupling. The plasma frequency is Drude's, unscreened. All electrons are taken to have one mean free path λ, which isn't calculated. Correlations that make electrons heavier are left out."], "structure": {"cell": {"a": 18.956, "b": 4.334, "c": 8.731, "beta": 103.24}, "sites": [["La", "4i", 0.1709, 0, 0.1004], ["La", "4i", 0.1711, 0, 0.5747], ["La", "4i", 0.4941, 0, 0.7384], ["Sb", "2a", 0, 0, 0], ["P", "4i", 0.332, 0, 0.6646], ["Se", "2c", 0, 0, 0.5], ["Se", "4i", 0.3359, 0, 0.1667]], "relaxed_in": "r²SCAN+rVV10", "starting_structure": "a calculated one from the Alexandria database"}, "values": {"plasma_frequency_eV": 3.26, "rms_fermi_velocity_1e5_m_per_s": 5.5, "resistivity_times_mean_free_path_1e-16_ohm_m2": 26.7, "lowest_plasma_frequency_eV": 2.86, "highest_plasma_frequency_eV": 3.46, "resistivity_times_mean_free_path_along_best_axis_1e-16_ohm_m2": 24.0, "resistivity_times_mean_free_path_along_worst_axis_1e-16_ohm_m2": 33.3}, "ground_state": {"method": "r²SCAN+rVV10", "program": "dft", "energy_above_hull_meV_per_atom": 23, "magnetic_order": "none"}, "notes_on_the_results": {"notes": ["The plasma frequency is 3.46 eV along b, 3.43 at 2° from a and 2.86 at 2° from the normal to the ab plane, with a root mean square of 3.26. On their own k-mesh, these sums have 0.39 states per eV and atom at the Fermi level.", "The resistivity times λ is 24.0 × 10⁻¹⁶ Ω m² at 3° from a, 24.5 along b and 33.3 at 3° from the normal to the ab plane, with a harmonic mean of 26.7."]}, "run_times": {"this_property": ["r²SCAN+rVV10 single point with band energies, 19 runs (12 atoms, 162 k-points): from 15 s (bands at 176 k-points) to 99 s (bands at 1,507 k-points) on 16 vCPUs (AMD EPYC), summing to 19 min.", "BoltzTraP2, band interpolation and Boltzmann transport, 4 runs (12 atoms, 5 bands): from 4 s (69 irreducible k-points) to 11 s (1,171 irreducible k-points) on 4 vCPUs (AMD EPYC), summing to 25 s.", "BoltzTraP2, band interpolation and Boltzmann transport, 2 runs (12 atoms, 5 bands): 66 s (4,057 irreducible k-points) and 4.4 min (10,550 irreducible k-points) on 32 vCPUs (AMD EPYC).", "Together these used 8.1 vCPU-hours."]}}